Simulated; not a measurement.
{"formula": "MnAlSi", "space_group": "I4mm", "property": "band gap", "method": {"name": "HSE06, without phonons or spin–orbit coupling, but for the values that name the coupling", "program": "dft", "known_error": "In our tests on eight compounds of Cr, Fe, Co or Ni without moments, HSE06's gap was always wider than the measured one, by 0.5 to 2.3 eV, about as much as it lay above plain r²SCAN's."}, "notes": ["HSE06's band edges were sought on its k-mesh, at points where the ground state's bands lie at or near their edges, and where its own levels pointed to a narrower gap. So a place that symmetry doesn't fix is usually taken from those bands, and is only rough.", "Coordinates of k are in the reciprocal axes of the conventional cell."], "structure": {"cell": {"a": 2.998, "c": 7.924}, "sites": [["Mn", "2a", 0, 0, 0], ["Al", "2a", 0, 0, 0.3272], ["Si", "2a", 0, 0, 0.6419]], "relaxed_in": "r²SCAN", "starting_structure": "a calculated one from the Alexandria database"}, "values": {"band_gap_eV": 2.04, "gap_type": "indirect", "valence_top_at": "zone-boundary point k = (0, 0, 1)", "conduction_bottom_at": "near k = (0.25, 0, 1)", "least_direct_gap_eV": 2.32, "least_direct_gap_at": "near k = (0.25, 0, 1)", "band_gap_with_spin_orbit_eV": 2.02}, "ground_state": {"method": "r²SCAN", "program": "dft", "energy_above_hull_meV_per_atom": 29, "band_gap_eV": 0.87, "magnetic_order": "none"}, "notes_on_the_results": {"notes": ["The gap with spin–orbit coupling is HSE06's, less the 0.02 eV that the coupling takes from the gap in r²SCAN on this structure.", "The remaining notes are on the crystal's structure and ground state.", "The crystal lies 29 meV per atom above another structure of this formula, one from our own calculations in space group P4/nmm."]}, "run_times": {"this_property": ["HSE06 single point with band energies (3 atoms, 512 k-points, bands at 5 k-points): 34 s on 16 vCPUs (AMD EPYC).", "r²SCAN+SOC single point with band energies (3 atoms, 400 k-points, with a search for the band edges): 19 s on 4 vCPUs (AMD EPYC).", "Together these used 10 vCPU-minutes.", "Of these, the runs added for a study of the band edges with spin–orbit coupling used 76 vCPU-seconds."]}}